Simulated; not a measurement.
{"formula": "Na2TlPuBr6", "space_group": "R3", "property": "relaxed structure and formation energy", "method": {"name": "r²SCAN+U (U = 1 eV on Pu)", "program": "dft", "known_error": "On 18 oxides and halides of Np and Pu in our tests, each left out of the fit of its elements' energies, it missed measured formation enthalpies by 0.04 eV per atom on average, but, partly against estimated enthalpies, it put some halides 0.05 to 0.27 too low."}, "notes": ["A learned potential took the relaxation's first steps, and DFT finished it. No distortion of lower symmetry was looked for, except any that an order of spins or orbitals brings, so the crystal may be unstable against one.", "The values with spin–orbit coupling rest on a further run, with no atom moved and the spins started along c. All the others leave it out.", "The hull is built from a list of measured and predicted phases of these elements, in the same method. Most of those were relaxed by a learned potential and then loosely by DFT, which in a few left the potential's cell as it was.", "The energies of the metals with a U, and of O₂, F₂ and Cl₂, each have a shift that is fitted to measured formation enthalpies.", "The density takes Pu's mass number as 244.", "A label such as Na1 counts that element's sites, in the structure's order.", "The formation energy is relative to bcc Na, hcp Tl, Pu's fitted energy and solid Br₂.", "Our list of phases has no other structure of this formula, so none was compared.", "The moments on plutonium are the spins alone, without the orbital moment, which opposes the spin and is usually as large or larger. The real moments on plutonium, and their order, may be quite different, or they may vanish. With five 5f electrons plutonium's real moment is about 1 μB at most, and with six it is zero, so a larger spin here doesn't mean a larger real moment.", "Plutonium has no stable isotope, so this crystal is radioactive.", "The formation energy isn't corrected for spin–orbit coupling.", "In our tests on NpO₂ and PuO₂, the gap in r²SCAN+U was 0.9 to 1.4 eV too narrow (against the measured gaps in McCleskey et al., J. Appl. Phys. 113, 013515, 2013).", "With spin–orbit coupling a gap in r²SCAN+U is usually too narrow, so it needn't be nearer the real one than the gap without.", "r²SCAN+U can choose the wrong magnetic order, or give one to a crystal that really has none."], "caution": "Some of these results are doubtful; see the notes after them.", "structure": {"cell": {"a": 7.574, "c": 20.695}, "sites": [["Na", "3a", 0, 0, 0], ["Na", "3a", 0, 0, 0.4859], ["Tl", "3a", 0, 0, 0.1971], ["Pu", "3a", 0, 0, 0.6791], ["Br", "9b", -0.0015, 0.3418, 0.4167], ["Br", "9b", 0.0182, 0.6132, 0.2552]], "relaxed_in": "r²SCAN+U (U = 1 eV on Pu)", "before_relaxation": {"source": "a calculated one from the Alexandria database", "space_group": "R3", "cell": {"a": 7.618, "c": 21.144}, "sites": [["Na", "3a", 0, 0, 0], ["Na", "3a", 0, 0, 0.4865], ["Tl", "3a", 0, 0, 0.1952], ["Pu", "3a", 0, 0, 0.6789], ["Br", "9b", 0.0044, 0.3481, 0.4171], ["Br", "9b", 0.0231, 0.6201, 0.2568]]}}, "values": {"formation_energy_eV_per_atom": -1.704, "energy_above_hull_meV_per_atom": 27, "band_gap_eV": 1.99, "gap_is_direct": false, "least_direct_gap_eV": 2.0, "density_g_per_cm3": 4.72, "volume_Å3_per_atom": 34.27, "magnetic_order": "ferromagnetic", "kind_of_order_is_decided_in_this_method": false, "net_moment_μB_per_formula_unit": 5.0, "band_gap_with_spin_orbit_eV": 1.84, "dimensions_of_bonding": 3, "is_polar": true, "nearest_neighbours_Å": {"Pu–Br": 2.9, "Na–Br": 2.92, "Tl–Br": 3.23}, "neighbours": {"Na1": "6 Br (3 at 2.92 and 3 at 3.02 Å) [NaBr₆ octahedron, angles 82 to 96°]", "Na2": "6 Br (3 at 2.96 and 3 at 3.07 Å) [NaBr₆ octahedron, angles 77 to 99°]", "Tl": "6 Br (3 at 3.23 and 3 at 3.42 Å) [TlBr₆ octahedron, angles 78 to 107°]", "Pu": "6 Br at 2.90 Å [PuBr₆ octahedron, angles 83 to 97°]", "Br1": "1 Pu at 2.90 Å, 2 Na at 2.96 and 3.02 Å and 1 Tl at 3.42 Å", "Br2": "1 Pu at 2.90 Å, 2 Na at 2.92 and 3.07 Å and 1 Tl at 3.23 Å"}, "shortest_distances_of_other_pairs_Å": {"Na–Pu": 4.0}, "lowest_mixture_of_other_formulas": [{"formula": "NaBr", "space_group": "Fm-3m", "share_of_atoms": 0.4, "formation_energy_eV_per_atom": -1.807, "structure_is_from": "the Materials Project"}, {"formula": "Tl2PuBr5", "space_group": "Pnma", "share_of_atoms": 0.4, "formation_energy_eV_per_atom": -1.531, "structure_is_from": "Alexandria"}, {"formula": "PuBr3", "space_group": "C2/m", "share_of_atoms": 0.2, "formation_energy_eV_per_atom": -1.983, "structure_is_from": "the Materials Project"}], "energy_above_that_mixture_meV_per_atom": 27}, "notes_on_the_results": {"notes": ["Through its 6 Br, Na1 shares a face with 1 Tl, edges with 3 Pu, and corners with 6 Na (Na–Br–Na 129 to 148°) and 3 Tl. Through its 6 Br, Na2 shares a face with 1 Pu, edges with 3 Tl, and corners with 6 Na (Na–Br–Na 129 to 148°) and 3 Pu. Through its 6 Br, Tl shares a face with 1 Na, edges with 3 Na, and corners with 3 Na and 6 Pu. Through its 6 Br, Pu shares a face with 1 Na, edges with 3 Na, and corners with 3 Na and 6 Tl.", "The magnetic order is undecided, since the lowest states are too close to rank with confidence. The spins lie 7.6 Å or more apart and hardly couple, so they would be paramagnetic at all but the lowest temperatures.", "An order of the f orbitals strains the crystal by up to 0.2% and shifts atoms by up to 0.04 Å, which is averaged out in the structure that is given. Before that averaging, Pu has 6 Br at 2.89 to 2.92 Å.", "Occupations of the f shells' natural orbitals, out of 1 for each spin, with U = 1 eV on Pu: Pu, majority 1.00 × 2, 0.99 × 3, 0.07 × 2 and minority 0.04 × 2, 0.03, 0.01 × 3, 0.00. These 5f orbitals are found without spin–orbit coupling, which would mix them, so the real states are combinations of them.", "The electrons with a U may settle in several states, and this is the lowest that a search found in this cell. The orbitals with a U have less symmetry than the starting structure, and the atoms were free to follow.", "The band gap is indirect, from a point near k = (0.22, 0, 0.22) to the zone-boundary point k = (0, 0.5, 1). Both edges of the gap belong to the majority spin. The least direct gap within one spin lies at the zone-boundary point k = (0, 0.5, 1). Here k is in the reciprocal axes of the conventional cell."]}, "run_times": {"relaxation_and_ground_state": ["The learned potential PET-OMat, first guess at the structure, which DFT may not use (10 atoms): 8 s on 4 vCPUs (Intel Xeon).", "r²SCAN+U single point, 13 runs (10 atoms, spin-polarised): from 46 s to 4.4 min (both of those: 3×3×3 k-mesh) on 4 vCPUs (Intel Xeon), summing to 19 min.", "r²SCAN+U single point, 7 runs (20 atoms, 18 k-points, spin-polarised, light settings): 11 to 54 s each on 16 vCPUs, summing to 3.6 min.", "r²SCAN+U search for the lowest filling of the orbitals, 3 runs (10 atoms, spin-polarised, light settings): from 62 s to 2.5 min (both of those: 8 k-points) on 4 vCPUs (Intel Xeon), summing to 5.9 min.", "r²SCAN+U relaxation, 6 runs (spin-polarised): from 2.2 min (10 atoms, 5×5×5 k-mesh, 2 steps) to 6.6 min (20 atoms, 72 k-points, 2 steps) on 16 vCPUs (Intel Xeon), summing to 21 min.", "r²SCAN+U single point with band energies, 3 runs (10 atoms, spin-polarised): from 54 s (3×3×3 k-mesh, bands at 20 k-points) to 2.5 min (144 k-points, bands at 126 k-points) on 16 vCPUs (Intel Xeon), summing to 5.5 min.", "r²SCAN+U+SOC single point with band energies, 2 runs (10 atoms, 3×3×3 k-mesh): 3.3 min (bands at 20 k-points) and 9.8 min (with a search for the band edges over many further k-points) on 16 vCPUs (Intel Xeon).", "Together these used 13 vCPU-hours."]}}